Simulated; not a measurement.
{"formula": "Bi3InS6", "space_group": "R3m", "property": "Seebeck coefficient against doping and temperature", "of": {"carriers": "holes"}, "method": {"name": "Boltzmann equation at a constant relaxation time, on HSE06's bands with spin–orbit coupling, as our own script fitted them to its levels and r²SCAN's", "program": "The DFT code and BoltzTraP2 26.3.1", "known_error": "In our tests on 16 doped crystals with gaps under 1 eV in r²SCAN, it missed 66 measured coefficients by 20 μV/K in the median, and nine in ten by under 70. Our checks add no k-points between the lines that a note describes, so a value can occasionally be off by several times what they show, above all where many bands cross near an edge, as in a supercell."}, "notes": ["Each mass is that of one parabolic band with as many holes and the same conductivity or Seebeck coefficient. Those are of the holes alone, and count the undoped crystal's own among them.", "The values without an axis are for grains of all orientations side by side.", "While one sign of carrier conducts, the coefficient depends on how the relaxation time changes with energy, and not on its length. The second set of values has scattering in proportion to the density of states, which in doped crystals missed measurements by more, nearly always falling short, and sometimes had the wrong sign.", "Doping only moves the Fermi level in the static crystal's bands, which is crude at 10²¹ per cm³. Phonon drag and polarons are left out, and whether the crystal can be so doped or so heated isn't calculated.", "The remaining notes are on the crystal's structure and ground state.", "The ground state's two gaps alone don't show whether spin–orbit coupling has inverted the bands.", "Without spin–orbit coupling, the gap in r²SCAN+rVV10 of a compound of Pb, Bi or Po can be far wider than the real one, as it is in PbTe and Bi₂Te₃.", "With spin–orbit coupling a gap in r²SCAN+rVV10 is usually too narrow, unless the bands are inverted, so it needn't be nearer the real one than the gap without."], "caution": "Some of these results are doubtful; see the notes after them.", "structure": {"cell": {"a": 3.96, "c": 55.661}, "sites": [["Bi", "3a", 0, 0, 0], ["Bi", "3a", 0, 0, 0.1031], ["Bi", "3a", 0, 0, 0.5041], ["In", "3a", 0, 0, 0.6022], ["S", "3a", 0, 0, 0.197], ["S", "3a", 0, 0, 0.2993], ["S", "3a", 0, 0, 0.41], ["S", "3a", 0, 0, 0.6927], ["S", "3a", 0, 0, 0.8034], ["S", "3a", 0, 0, 0.915]], "relaxed_in": "r²SCAN+rVV10", "starting_structure": "a calculated one, made by putting other elements into a structure from the Materials Project or the Crystallography Open Database and relaxing it with the learned potential PET-OMat"}, "values": {"net_doping_per_cm3": [1e+18, 1e+19, 1e+20, 1e+21], "seebeck_coefficient_microvolt_per_K": {"300 K": [459, 265, 100, 65], "600 K": [566, 370, 192, 101], "900 K": [290, 452, 273, 141]}, "seebeck_coefficient_with_scattering_by_density_of_states_microvolt_per_K": {"300 K": [408, 214, 54, -34], "600 K": [491, 297, 114, -14], "900 K": [-192, 335, 169, 22]}, "seebeck_coefficient_by_axis_microvolt_per_K": {"a": {"300 K": [476, 282, 118, 62], "600 K": [586, 390, 209, 100], "900 K": [216, 466, 285, 144]}, "c": {"300 K": [437, 242, 64, 77], "600 K": [524, 328, 148, 102], "900 K": [588, 416, 234, 128]}}, "conductivity_over_relaxation_time_1e18_per_ohm_m_s": {"300 K": [0.037, 0.36, 3.2, 18], "600 K": [0.03, 0.29, 2.7, 16], "900 K": [0.034, 0.22, 2.1, 15]}, "conductivity_over_relaxation_time_by_axis_1e18_per_ohm_m_s": {"a": {"300 K": [0.031, 0.32, 3.2, 22], "600 K": [0.03, 0.3, 2.9, 20], "900 K": [0.041, 0.24, 2.3, 18]}, "c": {"300 K": [0.047, 0.45, 3.2, 11], "600 K": [0.029, 0.29, 2.2, 9.6], "900 K": [0.02, 0.18, 1.5, 8.7]}}, "undoped_seebeck_coefficient_microvolt_per_K": {"600 K": -345, "900 K": -267}, "undoped_seebeck_coefficient_with_scattering_by_density_of_states_microvolt_per_K": {"600 K": -630, "900 K": -462}, "undoped_seebeck_coefficient_by_axis_microvolt_per_K": {"a": {"600 K": -462, "900 K": -330}, "c": {"600 K": 712, "900 K": 573}}, "undoped_conductivity_over_relaxation_time_1e18_per_ohm_m_s": {"600 K": 0.0015, "900 K": 0.036}, "undoped_conductivity_over_relaxation_time_by_axis_1e18_per_ohm_m_s": {"a": {"600 K": 0.002, "900 K": 0.051}, "c": {"600 K": 0.00044, "900 K": 0.0076}}, "undoped_carriers_of_each_sign_per_cm3": {"600 K": 1.3e+16, "900 K": 3.8e+17}, "fermi_level_below_the_valence_band_top_eV": {"300 K": [-0.08, -0.01, 0.09, 0.27], "600 K": [-0.21, -0.09, 0.05, 0.25], "900 K": [-0.38, -0.21, -0.02, 0.21]}, "conductivity_mass_in_electron_masses": {"300 K": [0.77, 0.78, 0.87, 1.6], "600 K": [0.95, 0.96, 1.1, 1.7], "900 K": [1.3, 1.3, 1.4, 1.9]}, "seebeck_mass_in_electron_masses": {"300 K": [0.77, 0.77, 0.77, 2.2], "600 K": [0.88, 0.89, 0.96, 1.8], "900 K": [1.2, 1.2, 1.3, 1.9]}, "highest_power_factor_over_relaxation_time_1e10_W_per_m_K2_s": {"300 K": 7.7, "600 K": 17, "900 K": 29}, "doping_at_that_power_factor_per_cm3": {"300 K": 1e+21, "600 K": 1e+21, "900 K": 1e+21}, "seebeck_coefficient_at_that_power_factor_microvolt_per_K": {"300 K": 65, "600 K": 101, "900 K": 141}, "with_a_coefficient_of_at_least_100_microvolt_per_K": {"highest_power_factor_over_relaxation_time_1e10_W_per_m_K2_s": {"300 K": 3.5}, "doping_at_that_power_factor_per_cm3": {"300 K": 5e+19}, "seebeck_coefficient_at_that_power_factor_microvolt_per_K": {"300 K": 145}}, "gap_of_these_bands_eV": 0.81}, "ground_state": {"method": "r²SCAN+rVV10", "program": "dft", "energy_above_hull_meV_per_atom": 42, "magnetic_order": "none"}, "notes_on_the_results": {"notes": ["The bands are r²SCAN's, corrected by a fit to HSE06's own levels at 35 k-points. Near the edges the fit misses a point that is left out of it by about 3 meV, on average.", "The bands have a gap of 0.81 eV, against a gap of 0.60 eV in r²SCAN with spin–orbit coupling.", "The sums count the calculated bands' states within 1.2 eV of the band edges, with BoltzTraP2's limit on the Fermi function's argument (fd._FD_XMAX) set to 60. For the second set, our script finds the mean squared velocity at each energy in bins of 0.005 meV, on up to eight randomly shifted k-meshes.", "BoltzTraP2 interpolated the bands from 611 k-points that symmetry leaves distinct, and misses further points near the edges by about 2 meV. The crystal's lattice planes lie up to 18.6 Å apart, so each k-point near a band edge was put on a line of 16 across the zone, at right angles to those planes. As a check, the sums were repeated with lines of half as many, and with a Fourier series that is smoother from one line to the next, each time with other random shifts. That changes the given tables of Seebeck coefficients and conductivities by 4% or less, with a coefficient's size taken as at least 86 μV/K and at most 500.", "The undoped crystal's own electrons and holes change the coefficient by 10 μV/K or more up to 10¹⁸ per cm³ at 900 K, and the second set's often at heavier doping and lower temperature too. Those values hang on the gap, and on giving electrons and holes the same relaxation time.", "The undoped values hang on the gap, and the coefficient above all on the assumption that electrons and holes have the same relaxation time. At 600 K they hold only for a perfect crystal, since a real one's defects can outnumber so few carriers. At 300 K so few carriers cross the gap that they aren't given.", "The highest power factor is sought among the dopings of 10¹⁷ to 10²¹ per cm³ that give the coefficient the carriers' own sign, and leave the Fermi level within 0.5 eV of the gap. At 300, 600 and 900 K it is still rising at one of those limits. At 300 K its coefficient is under 100 μV/K in size, so the carriers' own conduction of heat would leave a poor thermoelectric.", "The remaining notes are on the crystal's structure and ground state.", "The crystal's relaxation moved far from the starting structure."]}, "run_times": {"this_property": ["r²SCAN single point, 2 runs (10 atoms): 7 s (49 k-points) and 13 s (196 k-points) on 4 vCPUs (AMD EPYC).", "r²SCAN single point with band energies, 3 runs (10 atoms, 49 k-points): from 7 s (bands at 6 k-points) to 22 s (bands at 42 k-points) on 4 vCPUs (AMD EPYC), summing to 39 s.", "r²SCAN+SOC single point with band energies, 7 runs (10 atoms, 49 k-points): from 18 s (bands at 24 k-points) to 2.1 min (bands at 136 k-points) on 16 vCPUs, summing to 9.2 min.", "r²SCAN+SOC single point with band energies (10 atoms, 49 k-points, bands at 5 k-points): 20 s on 4 vCPUs (AMD EPYC).", "Gaussian-process model of a hybrid's correction to the bands, 3 runs: 1 to 2 s each on 4 vCPUs (Intel Xeon), summing to 5 s.", "HSE06+SOC single point with band energies, 2 runs (10 atoms, 25 k-points, light settings): 3.6 min (bands at 12 k-points) and 4.9 min (bands at 18 k-points) on 16 vCPUs (AMD EPYC).", "BoltzTraP2, band interpolation and Boltzmann transport, 3 runs (10 atoms, 12 bands): from 13 s (311 irreducible k-points) to 39 s (611 irreducible k-points) on 4 vCPUs (AMD EPYC), summing to 83 s.", "Together these used 4.9 vCPU-hours."]}}